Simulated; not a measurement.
{"material": "amorphous SiO₂/largely crystalline HfO₂ with an oxide layer of 75% Ti and 25% Ho", "family": "dipole layers between amorphous silica and largely crystalline hafnia", "design": {"dopant": "Ho", "codopant": "Ti", "share": 75}, "added_cations_1e14_per_cm2": {"Ho": 1.81, "Ti": 5.44}, "method": "Learned potentials made this structure. NEP89 quenched the two films, and PET-MAD relaxed them, and then, with every mass set to 25 u, melted the middle of the stack at 5000 K, held it at 3200 K for 4.5 ps, cooled it to 1400 K in 9 ps and then to 100 K, and relaxed it. r²SCAN in our DFT code at 500 eV (PAW, Γ point, dipole correction) then relaxed it for up to 12 steps, towards 0.12 eV/Å. Atoms tagged 0 stayed where the potentials put them, and those tagged 2 moved as one body. The undoped stacks' and crystalline oxides' values were calculated beforehand in our DFT code, with the same PAW files. A threshold shift is the vacuum step of a blank, which is the same stack with a layer of HfO₂, less this stack's. The learned potential is poor for open 4f shells, so it melted Y in place of Ho, and only the DFT relaxation tells the two apart. There Ho is trivalent, with its 4f electrons held in the core, so their levels are left out of the gap.", "check_against_measurements": "This method missed its check: for six elements, differences between mean shifts were 0.32 V off, where 0.25 was allowed and predicting no change gives 0.44. That supports a large change's direction, and not its size. The other quantities are unchecked. No measured shift was compared for Ho. Measured with Ti alone, in other stacks: about +0.25 V for 1 nm of its oxide (Maeng et al., Applied Physics Letters 96, 082905, 2010).", "limits": "There is no silicon channel, gate metal or fixed charge, and the layer was put at the interface by hand. The potentials have no explicit long-range electrostatics. PET-MAD's energies favour large dipoles more than r²SCAN's do, so it probably exaggerates differences between layers. The slab's free faces can set its gap. The melt's height is fixed by an assumed volume for each oxide, which the added thickness mostly repeats.", "note": "This is one small glass. Its step scatters from glass to glass by 0.6 to 1.2 V, depending on the layer, so only the mean of many is a prediction. A state's shares are as our DFT code divides it among the atoms, and another division would give other shares.", "caution": "Some of these results are doubtful; see the notes after them.", "zero_of_the_shifts": "The blank only adds HfO₂ to HfO₂, which should shift nothing, yet its vacuum step lies 0.26 ± 0.05 V from that of the stack with no layer, for an unknown cause. So the zero of these shifts is unsure by about that much, and those from the blank were mostly more negative than the measured ones. This layer's mean shift is negative from the blank and positive from the stack with no layer, so the calculation doesn't show which way it moves a threshold.", "threshold_shift_of_all_cells_V": {"mean": -0.212, "standard_error": 0.063, "cells": 127, "mean_from_the_stack_with_no_layer": 0.057}, "r2SCAN": {"vacuum_step_hafnia_less_silica_eV": -1.845, "slab_gap_eV": 3.274, "highest_filled_state_shares": {"O": 0.95, "Si": 0.02, "Hf": 0.01, "Ho": 0.01, "Ti": 0.01}, "lowest_empty_state_shares": {"O": 0.2, "Si": 0.0, "Hf": 0.03, "Ho": 0.0, "Ti": 0.76}, "threshold_shift_V": -0.05, "largest_force_left_eV_per_angstrom": 0.083, "dopants": {"Ho": {"effective_coordination_number": 5.78, "oxygen_bond_angstrom": 2.297, "share_of_its_oxygens_on_Si": 0.33, "share_of_its_oxygens_on_Hf": 0.5}, "Ti": {"effective_coordination_number": 4.55, "oxygen_bond_angstrom": 1.889, "share_of_its_oxygens_on_Si": 0.33, "share_of_its_oxygens_on_Hf": 0.5}}, "Si_O_Si_bridges": 43, "oxygens_on_one_Si": 10, "O_O_bonds": 0}, "structure_from_the_learned_potentials": {"cell_angstrom": [10.5, 10.5, 29.0], "elements": "O O O O Si Si O Si Si Si Si O O Si O O O O Si O O O Si O O O Si Si O Si Si Si Si O O O O Si O O O Si O Si O O O O Si O O O O O O Si Si O Si O O O O O Si O O O O Si O O Hf O O O O O O O O O O O O O O Hf O Hf O Hf O O Hf O O O O O Hf Hf O Hf O O O O O Hf O Hf Hf Hf O Hf O Hf O Hf O O O O O O Hf Hf Hf O Hf O O O Hf Hf Hf O O O O Hf Hf O Ho O O Ti Ti O O Ti O O O O Ti Ho O O Ti Ti O O O O O", "tags": "11100110101111110100100100100100010101110111101110000011010011101010010111211112112221122211221212112121222222211222121212121112221211212112111211111111111111111111111", "positions_angstrom": [[1.958, 2.156, 9.143], [7.166, 3.023, 12.614], [0.946, 4.353, 13.89], [1.158, 9.436, 7.265], [10.282, 9.322, 8.071], [6.182, 3.319, 13.854], [3.656, 10.406, 18.026], [3.871, 9.848, 6.579], [7.849, 5.757, 15.087], [7.702, 5.45, 6.531], [3.083, 0.785, 9.126], [4.081, 6.922, 10.909], [1.499, 4.165, 11.065], [7.996, 6.707, 11.423], [3.173, 8.976, 12.405], [9.866, 3.127, 12.247], [6.388, 6.367, 6.331], [8.437, 5.372, 12.296], [8.786, 3.986, 8.924], [4.925, 8.612, 6.409], [10.385, 4.16, 9.135], [4.45, 1.598, 8.901], [5.206, 7.167, 7.092], [7.287, 9.487, 16.405], [5.641, 7.363, 8.657], [8.546, 9.056, 5.491], [2.87, 7.462, 11.879], [4.771, 2.083, 7.387], [7.656, 3.997, 5.796], [1.426, 3.78, 9.474], [1.164, 9.407, 5.653], [3.706, 4.853, 7.987], [9.131, 0.048, 5.894], [4.792, 4.98, 9.214], [3.899, 6.18, 7.052], [8.094, 3.638, 10.318], [9.299, 10.493, 7.524], [8.418, 3.789, 11.894], [3.085, 0.12, 10.561], [4.464, 3.327, 13.711], [9.624, 7.906, 7.611], [0.029, 8.165, 10.905], [0.697, 7.857, 14.765], [6.464, 9.001, 12.843], [4.328, 0.997, 12.623], [0.422, 7.996, 5.245], [2.05, 2.378, 12.651], [5.571, 9.577, 11.578], [5.258, 6.391, 9.911], [3.931, 3.467, 7.156], [6.352, 2.299, 7.255], [4.395, 0.877, 6.344], [0.125, 0.099, 5.188], [2.744, 9.601, 5.394], [9.339, 7.07, 10.569], [3.4, 2.014, 13.446], [9.46, 7.758, 5.975], [6.65, 6.192, 10.696], [7.792, 2.586, 6.602], [8.871, 6.288, 5.755], [6.248, 2.308, 15.09], [7.186, 10.246, 13.678], [7.631, 8.09, 12.164], [8.246, 1.367, 5.612], [4.064, 10.152, 11.768], [8.867, 2.793, 7.813], [1.188, 0.54, 17.869], [2.251, 5.004, 8.686], [7.91, 5.144, 8.136], [0.945, 3.546, 12.468], [3.472, 9.816, 8.167], [0.019, 9.265, 9.675], [2.021, 2.609, 18.144], [6.353, 0.712, 18.252], [1.535, 9.42, 23.81], [0.536, 5.978, 19.872], [5.627, 8.115, 13.858], [8.508, 4.258, 18.226], [5.782, 5.881, 19.814], [6.778, 5.922, 23.812], [3.239, 9.395, 20.187], [3.333, 4.441, 18.054], [1.85, 7.669, 21.993], [9.593, 9.425, 23.76], [9.589, 5.929, 23.767], [9.129, 0.126, 18.144], [3.302, 7.717, 18.255], [5.63, 0.672, 23.381], [4.38, 4.179, 21.8], [8.222, 5.925, 22.29], [5.781, 2.499, 19.876], [4.671, 7.687, 19.72], [4.38, 0.672, 21.795], [7.105, 4.174, 21.997], [7.301, 5.99, 18.425], [7.104, 0.673, 21.996], [3.232, 5.917, 20.137], [4.336, 5.932, 23.758], [8.526, 5.923, 20.17], [9.118, 4.774, 15.442], [5.634, 4.173, 23.384], [4.758, 0.659, 19.631], [7.104, 7.674, 21.999], [4.616, 4.184, 19.659], [1.853, 0.672, 21.993], [9.632, 0.673, 21.806], [9.592, 2.423, 23.761], [6.778, 9.424, 23.812], [1.85, 4.176, 21.987], [2.968, 9.421, 22.276], [4.337, 9.424, 23.75], [10.097, 0.631, 19.796], [10.033, 0.894, 16.476], [0.387, 0.671, 23.387], [9.631, 4.176, 21.808], [5.629, 7.673, 23.385], [1.511, 5.814, 16.194], [0.388, 4.172, 23.388], [0.893, 7.878, 18.174], [0.385, 7.67, 23.391], [0.791, 4.302, 18.073], [1.534, 5.918, 23.811], [8.571, 9.418, 20.211], [1.534, 2.425, 23.804], [6.987, 6.197, 16.39], [3.229, 2.385, 19.885], [7.284, 2.524, 18.378], [2.97, 5.923, 22.279], [8.22, 9.424, 22.289], [4.337, 2.424, 23.749], [9.911, 4.212, 19.665], [6.778, 2.423, 23.808], [2.821, 1.214, 14.712], [0.701, 9.469, 20.004], [8.222, 2.423, 22.287], [9.947, 7.731, 19.714], [2.969, 2.425, 22.274], [3.554, 2.201, 16.874], [8.515, 2.335, 20.023], [9.632, 7.67, 21.806], [0.613, 2.625, 16.217], [1.95, 6.062, 18.389], [7.351, 9.385, 18.488], [4.379, 7.672, 21.797], [5.37, 8.039, 15.94], [8.485, 7.119, 14.48], [5.812, 9.44, 19.978], [2.115, 9.3, 18.652], [2.462, 7.173, 15.042], [10.224, 8.82, 12.355], [9.715, 10.18, 15.014], [3.55, 0.275, 16.103], [8.216, 1.739, 16.49], [4.005, 6.257, 15.74], [5.973, 4.092, 17.916], [5.19, 10.479, 15.601], [0.383, 4.412, 15.64], [4.583, 4.162, 16.181], [6.033, 7.766, 18.157], [8.576, 7.636, 18.267], [7.02, 0.468, 15.364], [9.738, 8.518, 14.114], [2.718, 6.671, 13.289], [3.105, 8.865, 15.701], [6.591, 4.822, 14.398], [0.538, 2.411, 19.692], [1.496, 7.454, 10.99]]}, "structure_after_r2SCAN": {"cell_angstrom": [10.5, 10.5, 29.0], "elements": "O O O O Si Si O Si Si Si Si O O Si O O O O Si O O O Si O O O Si Si O Si Si Si Si O O O O Si O O O Si O Si O O O O Si O O O O O O Si Si O Si O O O O O Si O O O O Si O O Hf O O O O O O O O O O O O O O Hf O Hf O Hf O O Hf O O O O O Hf Hf O Hf O O O O O Hf O Hf Hf Hf O Hf O Hf O Hf O O O O O O Hf Hf Hf O Hf O O O Hf Hf Hf O O O O Hf Hf O Ho O O Ti Ti O O Ti O O O O Ti Ho O O Ti Ti O O O O O", "tags": "11100110101111110100100100100100010101110111101110000011010011101010010111211112112221122211221212112121222222211222121212121112221211212112111211111111111111111111111", "positions_angstrom": [[1.956, 2.126, 9.133], [7.202, 2.864, 12.598], [0.98, 4.217, 13.863], [1.158, 9.436, 7.265], [10.282, 9.322, 8.071], [6.195, 3.148, 13.825], [3.682, 10.191, 17.976], [3.871, 9.848, 6.579], [7.879, 5.57, 15.039], [7.702, 5.45, 6.531], [3.092, 0.769, 9.122], [4.13, 6.868, 10.892], [1.529, 4.093, 11.062], [8.036, 6.61, 11.405], [3.172, 8.888, 12.381], [9.885, 3.016, 12.212], [6.388, 6.367, 6.331], [8.438, 5.257, 12.277], [8.786, 3.986, 8.924], [4.925, 8.612, 6.409], [10.388, 4.15, 9.149], [4.45, 1.598, 8.901], [5.206, 7.167, 7.092], [7.304, 9.264, 16.342], [5.641, 7.363, 8.657], [8.546, 9.056, 5.491], [2.898, 7.374, 11.835], [4.771, 2.083, 7.387], [7.656, 3.997, 5.796], [1.433, 3.756, 9.459], [1.164, 9.407, 5.653], [3.706, 4.853, 7.987], [9.131, 0.048, 5.894], [4.816, 4.956, 9.189], [3.899, 6.18, 7.052], [8.089, 3.574, 10.298], [9.299, 10.493, 7.524], [8.43, 3.674, 11.871], [3.114, 0.066, 10.543], [4.471, 3.178, 13.693], [9.624, 7.906, 7.611], [0.066, 8.064, 10.867], [0.721, 7.551, 14.742], [6.485, 8.87, 12.822], [4.374, 0.884, 12.582], [0.422, 7.996, 5.245], [2.059, 2.245, 12.621], [5.583, 9.436, 11.56], [5.298, 6.356, 9.889], [3.931, 3.467, 7.156], [6.352, 2.299, 7.255], [4.395, 0.877, 6.344], [0.125, 0.099, 5.188], [2.744, 9.601, 5.394], [9.383, 6.956, 10.554], [3.415, 1.868, 13.403], [9.46, 7.758, 5.975], [6.693, 6.13, 10.656], [7.792, 2.586, 6.602], [8.871, 6.288, 5.755], [6.224, 2.149, 15.077], [7.18, 10.134, 13.654], [7.681, 7.993, 12.153], [8.246, 1.367, 5.612], [4.085, 10.042, 11.729], [8.867, 2.793, 7.813], [1.221, 0.311, 17.776], [2.251, 5.004, 8.686], [7.91, 5.144, 8.136], [0.966, 3.425, 12.432], [3.472, 9.816, 8.167], [0.018, 9.208, 9.678], [2.051, 2.38, 18.083], [6.378, 0.486, 18.181], [1.607, 9.171, 23.747], [0.587, 5.74, 19.82], [5.669, 7.967, 13.841], [8.542, 4.021, 18.171], [5.835, 5.641, 19.739], [6.85, 5.673, 23.75], [3.297, 9.148, 20.124], [3.368, 4.198, 17.99], [1.922, 7.42, 21.93], [9.665, 9.176, 23.697], [9.661, 5.68, 23.704], [9.155, -0.074, 18.08], [3.347, 7.484, 18.196], [5.702, 0.423, 23.318], [4.452, 3.93, 21.737], [8.294, 5.676, 22.228], [5.84, 2.268, 19.821], [4.723, 7.454, 19.656], [4.452, 0.423, 21.732], [7.178, 3.925, 21.934], [7.345, 5.765, 18.358], [7.177, 0.424, 21.934], [3.292, 5.672, 20.07], [4.408, 5.683, 23.695], [8.584, 5.69, 20.101], [9.144, 4.59, 15.405], [5.706, 3.924, 23.322], [4.807, 0.43, 19.566], [7.176, 7.425, 21.936], [4.664, 3.944, 19.59], [1.925, 0.423, 21.93], [9.704, 0.424, 21.744], [9.664, 2.174, 23.699], [6.851, 9.175, 23.75], [1.922, 3.927, 21.924], [3.04, 9.172, 22.214], [4.409, 9.176, 23.687], [10.137, 0.397, 19.732], [10.062, 0.679, 16.407], [0.459, 0.422, 23.325], [9.703, 3.927, 21.745], [5.702, 7.424, 23.322], [1.598, 5.564, 16.172], [0.46, 3.923, 23.326], [0.932, 7.635, 18.116], [0.457, 7.422, 23.328], [0.825, 4.07, 18.026], [1.606, 5.669, 23.748], [8.634, 9.184, 20.143], [1.607, 2.176, 23.741], [7.02, 6.009, 16.343], [3.284, 2.151, 19.823], [7.323, 2.296, 18.316], [3.042, 5.674, 22.217], [8.292, 9.175, 22.226], [4.409, 2.175, 23.686], [9.954, 3.977, 19.604], [6.851, 2.174, 23.746], [2.854, 1.016, 14.646], [0.76, 9.241, 19.931], [8.294, 2.174, 22.224], [9.996, 7.492, 19.647], [3.041, 2.176, 22.212], [3.573, 1.97, 16.808], [8.566, 2.093, 19.961], [9.704, 7.421, 21.744], [0.626, 2.424, 16.156], [1.998, 5.826, 18.338], [7.396, 9.162, 18.422], [4.451, 7.423, 21.734], [5.385, 7.835, 15.908], [8.503, 6.934, 14.431], [5.864, 9.214, 19.915], [2.159, 9.059, 18.591], [2.519, 6.941, 14.989], [10.28, 8.658, 12.349], [9.798, 9.922, 14.989], [3.533, 0.052, 16.049], [8.234, 1.503, 16.413], [4.064, 6.038, 15.684], [5.998, 3.842, 17.837], [5.184, 10.253, 15.588], [0.418, 4.221, 15.604], [4.604, 3.928, 16.142], [6.071, 7.549, 18.101], [8.617, 7.407, 18.21], [6.994, 0.28, 15.351], [9.799, 8.283, 14.084], [2.765, 6.526, 13.216], [3.121, 8.628, 15.672], [6.621, 4.643, 14.365], [0.586, 2.17, 19.626], [1.539, 7.367, 10.927]]}, "notes_on_the_results": {"known_limit": "Where our DFT code holds a lanthanide's 4f shell in the core, it uses pslibrary's PAW files with an added f projector. That projector was set by agreement with VASP, so a repeat in VASP isn't wholly independent. "}, "run_times": ["melt and quench of 2 cells with the learned potential PET-MAD, 64 runs (167 atoms): 1,998 to 6,622 s each on 4 vCPUs (AMD EPYC, Intel Xeon).", "r²SCAN relaxation in our DFT code, 128 runs (167 atoms): 124 to 1,223 s each on 16 vCPUs (AMD EPYC, Intel Xeon).", "HSE06 single point in our DFT code, 4 runs (167 atoms): 518 to 1,206 s each on 16 vCPUs (AMD EPYC, Intel Xeon)."]}